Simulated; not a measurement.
{"formula": "Fr5I2Cl3", "space_group": "C2/m", "property": "electric field gradients and quadrupole couplings", "method": {"name": "r²SCAN+rVV10", "program": "dft", "known_error": "In our tests on 74 crystals, 83 quadrupole couplings of various elements lay typically 10% from the measured ones, and within 25% four times in five, though small ones can be far off."}, "notes": ["The gradients are for atoms at rest. Vzz is the tensor's principal value of largest size. A coupling is the size of eQVzz/h, for the isotope's tabulated quadrupole moment Q (Stone, IAEA, INDC(NDS)-0833, 2021). A site's number counts its element's sites in the structure's order.", "Spin–orbit coupling is left out, which can move the gradients at and beside I. In our tests it moved some heavy elements' by next to nothing, and Bi's in Bi₂Se₃ by over half.", "We haven't compared a gradient at Fr1, Fr2 and Fr3 with measurement, so the known error doesn't cover it.", "The remaining notes are on the crystal's structure and ground state.", "Nearly all the compounds of Fr from which the hull is built are copies of like elements' compounds, so a missing competing phase is likelier than usual.", "The gap of a halide in r²SCAN+rVV10 is typically 25 to 35% too narrow, by our tests.", "With spin–orbit coupling a gap in r²SCAN+rVV10 is usually too narrow, so it needn't be nearer the real one than the gap without."], "caution": "Some of these results are doubtful; see the notes after them.", "structure": {"cell": {"a": 18.626, "b": 5.111, "c": 13.173, "beta": 126.13}, "sites": [["Fr", "2a", 0, 0, 0], ["Fr", "4i", 0.0877, 0, 0.4147], ["Fr", "4i", 0.2963, 0, 0.1926], ["I", "4i", 0.3323, 0, 0.7309], ["Cl", "2d", 0, 0.5, 0.5], ["Cl", "4i", 0.1161, 0, 0.8741]], "relaxed_in": "r²SCAN+rVV10", "starting_structure": "a guess, made by putting other elements into another crystal's structure, with its cell estimated from like compounds, by learned potentials and a fit to DFT's volumes"}, "values": {"sites": {"Fr1": {"Vzz_1e21_V_per_m2": -17.9, "asymmetry": 0.11}, "Fr2": {"Vzz_1e21_V_per_m2": -6.37, "asymmetry": 0.11}, "Fr3": {"Vzz_1e21_V_per_m2": -1.15, "asymmetry": 0.24}, "I": {"Vzz_1e21_V_per_m2": -0.55, "asymmetry": 0.79, "isotope": "127I", "quadrupole_coupling_size_MHz": 9.17, "highest_NQR_line_MHz": 2.51}, "Cl1": {"Vzz_1e21_V_per_m2": -0.54, "asymmetry": 0.16, "Vzz_axis": "at 72° to its shortest bond (to Fr)", "isotope": "35Cl", "quadrupole_coupling_size_MHz": 1.06, "highest_NQR_line_MHz": 0.532}, "Cl2": {"Vzz_1e21_V_per_m2": 0.3, "asymmetry": 0.85, "Vzz_axis": "at 65° to its shortest bond (to Fr)", "isotope": "35Cl", "quadrupole_coupling_size_MHz": 0.588, "highest_NQR_line_MHz": 0.328}}}, "ground_state": {"method": "r²SCAN+rVV10", "program": "dft", "energy_above_hull_meV_per_atom": 72, "magnetic_order": "none"}, "notes_on_the_results": {"notes": ["By Löwdin's projections, Cl1's p orbital along the axis of Vzz holds 1.94 electrons, and the two across it 1.94 each on average; Cl2's p orbital along the axis of Vzz holds 1.94 electrons, and the two across it 1.94 each on average. These counts move charge from anions to cations, so they compare only between sites with like neighbours, and to about 0.03 electron. In our tests an imbalance of under 0.2 electron followed the gradient poorly.", "Where the asymmetry is near 1, Vzz's sign and axis say little."]}, "run_times": {"this_property": ["r²SCAN+rVV10 single point with electric field gradients (10 atoms, 81 k-points): 11 s on 16 vCPUs (AMD EPYC).", "r²SCAN+rVV10 single point (10 atoms, 81 k-points): 12 s on 16 vCPUs (AMD EPYC).", "Together these used 6.1 vCPU-minutes."]}}